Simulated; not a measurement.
{"formula": "NiCu2Au4", "space_group": "I4/mmm", "property": "optical response and colour of a metal", "method": {"name": "r²SCAN", "program": "dft", "known_error": "In our tests on 21 metals, its reflectance near 633 nm missed the measured one by 4 percentage points in the median, but by 19 to 28 in copper, TiN and AuAl₂, and in an earlier test by 38 in VN."}, "notes": ["The spectrum is that of independent particles, without local fields or spin–orbit coupling. The free electrons' damping isn't calculated, but taken as 0.1 eV. The transitions between bands are smeared by 0.1 eV, and their lifetimes, which would smooth peaks and dips, are left out.", "A reflectance is a flat surface's at normal incidence, and the colour is that of its mirror reflection in daylight. They and ε are means over polarisations. The film is free-standing and has that mean ε, and the sunlight is AM1.5G. The sphere is far smaller than the wavelength, and a value for a range is a mean over photon energy.", "r²SCAN puts the filled d bands of Cu and Au too high, so any transitions from them begin too low, in a true metal by some tenths of an eV.", "The lowest plasmon is taken as the first energy at which ε₁ rises through zero with an ε₂ under 2, or under 5 if that zero is sharp."], "structure": {"cell": {"a": 5.615, "c": 7.004}, "sites": [["Ni", "2a", 0, 0, 0], ["Cu", "4c", 0, 0.5, 0], ["Au", "8f", 0.25, 0.25, 0.25]], "relaxed_in": "r²SCAN", "starting_structure": "a calculated one from the Alexandria database"}, "values": {"unscreened_plasma_energy_of_free_electrons_eV": 5.57, "least_unscreened_plasma_energy_over_polarisations_eV": 5.29, "polarisation_of_plasmon_and_onset": "none, as they are those of the mean ε", "lowest_plasmon_eV": null, "interband_onset_eV": null, "reflectance_percent": {"450 nm": 58, "550 nm": 64, "633 nm": 62, "650 nm": 63}, "permittivity_at_633_nm": {"ε1": -7.8, "ε2": 19}, "interband_ε2": {"0.5 eV": 124, "0.75 eV": 41, "1 eV": 23, "1.25 eV": 19, "1.5 eV": 20, "2 eV": 19, "3 eV": 9.2, "5 eV": 5.3}, "plasmonic_quality_−ε1/ε2_at_633_nm": 0.4, "colour_CIELAB": {"L*": 83, "a*": -2, "b*": 4, "C*": 5}, "sunlight_absorbed_by_an_opaque_piece_percent": 33, "daylight_through_a_10_nm_film_percent": 24, "width_of_hyperbolic_range_eV": 0.0, "absorption_of_a_small_sphere_in_water_um2_per_um3": {"400 to 700 nm": 19, "700 to 1350 nm": 5.3}, "mean_interband_ε2_from_800_to_2500_nm": 35}, "ground_state": {"method": "r²SCAN", "program": "dft", "energy_above_hull_meV_per_atom": 66, "magnetic_order": "none"}, "notes_on_the_results": {"notes": ["The free electrons' plasma energy is 5.57 eV (5.7 across c and 5.3 along c). The mean ε₁ first rises through zero at 8.45 eV, but with an ε₂ of 2.5 that is too damped to count as a plasmon. With such a loss a zero counts only if its width is under a fifth of its energy, and this one's width is 7.46 eV. The mean ε has no plasmon up to 24 eV.", "The mean ε₂ of the transitions between bands is already over 1 at 0.3 eV, the lowest energy that is looked at, so no onset is given.", "The absorption of a small sphere of it in water has no strong, clear peak between 0.5 and 5 eV, but rises to 83 μm² per μm³ by 5 eV. The sphere's plasmon needs ε₁ near −3.5 and a small ε₂.", "From 6.28 eV to 6.90 eV, ε₁ is negative for one polarisation and positive for another, and that is the widest of several such stretches. But to count as hyperbolic it has to be larger in size than ε₂ in both, and no such range is 0.05 eV wide. Within that stretch it comes nearest at 6.52 eV, where ε is −0.72 + 4.0i across c and 0.25 + 3.9i along c."]}, "run_times": {"this_property": ["r²SCAN single point with independent-particle optics (7 atoms, 8×8×8 k-mesh, 106 bands, k·p interpolation between the k-points): 94 s on 4 vCPUs (Intel Xeon)."]}}